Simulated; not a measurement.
{"property": "adsorption energy", "adsorbate": "Ru(EtCp)2", "adsorbate_name": "bis(ethylcyclopentadienyl)ruthenium", "adsorbate_formula": "C14H18Ru", "surface": "TiN(111), with a full layer of O in the places of the next N", "series": ["Adsorption of compounds of Ru on TiN(111), with a full layer of O in the places of the next N, changing the ligands", "Adsorption of Ru(EtCp)2 on TiN(111), changing how the surface is ended"], "definition": "The energy of the slab with one adsorbate, less those of the relaxed clean slab and the free adsorbate, so that a negative one means binding. It has no zero-point, thermal or spin–orbit term.", "method": "Plane-wave PAW DFT, with a dipole correction and Gaussian smearing of 0.2 eV, extrapolated to none. r²SCAN+rVV10 relaxed the slabs at a cutoff of 570 eV with a shifted 2×2 mesh, and their energies are single points with a shifted 3×3 mesh. rev-vdW-DF2 and vdW-DF2 each relaxed the lowest structure and its references again, with no search of its own (so a looser form may be lower in it) and with the slab scaled to its own lattice, at 510 eV (570 for vdW-DF2). The free adsorbate is in a box, at Γ with 0.01 eV of smearing, relaxed from a conformer that the learned potential OrbMol chose. The DFT code's cutoffs are the middle of a smooth edge, and its single points have its search for lower electronic states. The slab's runs have no spin, and that with the adsorbate was tested for a magnetic state.", "slab": "The slab was cut from the bulk crystal, with 7 atomic layers, of which 4 are Ti. The lowest 3 are held at the bulk's places. A held layer of O covers its back. Its pattern was then repeated in a wider cell. Its cell has 76 Ti, 57 N and 38 O, and one adsorbate on one side, which is 0.68 per nm².", "search": "The learned potential PET-MAD with D3 and another learned potential proposed poses from 240 starts and 48 further moves. DFT took a few steps in 14 trials, and went on to relax 3. The search was for the whole molecule, and didn't look for its reactions, whose products may lie much lower. A further search with PET-MAD, from 80 more starts, let the molecule's ligands slip on its metal, and DFT's trials include its best whole poses. Starts were put in contact, so a barrier may lie between the gas and a structure here.", "known_errors": "This sort of face wasn't checked against measurements. On others r²SCAN+rVV10 mostly bound small adsorbates too strongly, with mean errors of 23% for atoms, radicals and CO on bare metals, 31% for other molecules there and 41% on bare conducting compounds. Against the RPA on its own structures, on Cu, Ru, Mo and TiN, r²SCAN+rVV10 bound molecules more strongly by 0.42 eV on average (44%, in 38 cases), and atoms and radicals by 0.45 eV (12%, in 17). rev-vdW-DF2 did so by 21% and 13%. In 70 random cases, two searches that were at least as thorough as this one differed by over 0.05 eV in five (by up to 1.2 eV, or about 50%), and in a sixth only one of them found a minimum with the molecule whole. So a lower structure is missed in a few per cent or more. In 25 cases, 1.3 to 2 times the area moved the energy by 0.02 eV on average (1%), and 0.19 at most. On ten metallic faces two more held layers moved CO's and O's energies by 0.06 eV on average (2%), and by 0.13 at most.", "notes": ["The full, ordered layer is an idealised ending.", "Relaxed again without the slab, the molecule ended 0.01 eV below its first form in r²SCAN+rVV10, and the energies count from that lower one, which needn't be the lower in the other functionals."], "adsorption_energy_eV": {"r²SCAN+rVV10": -1.2, "rev-vdW-DF2": -0.99, "vdW-DF2": -1.5}, "agreement": "The 3 functionals agree on the sign. They span 0.51 eV, or 43% of r²SCAN+rVV10's value.", "in_r²SCAN+rVV10": {"geometry": {"about": "A bond here is a distance within 0.4 Å of the sum of two covalent radii, or 0.3 Å with H.", "binding": "Its Ru is bonded to 1 Ti of the surface. Within the slab 3 Ti–N bonds opened.", "bonds_to_the_surface": {"adsorbate Ru (which had bonds to 10 C) to surface Ti (which had 3 N and 3 O among its neighbours)": {"ang": [2.77], "bond_index_ICOBI": [0.45]}}, "height_of_its_lowest_C_over_the_outermost_O_ang": 2.68, "its_most_changed_bonds_free_and_adsorbed_ang": {"Ru–C": [[2.18, 2.226], [2.18, 2.225], [2.18, 2.216], [2.178, 2.21]], "C–C": [[1.428, 1.44], [1.428, 1.439], [1.428, 1.419], [1.428, 1.419]]}, "largest_move_in_the_slab_but_for_H_ang": {"Ti": 1.71}, "shortest_distance_to_its_periodic_images_ang": 6.63}, "parts_of_the_energy_eV": {"straining_the_slab": 1.65, "straining_the_adsorbate": 0.35, "joining_the_two_in_those_shapes": -3.2}, "rVV10's_term_within_the_whole_eV": -0.62, "bader_charges_e": {"net_on_the_adsorbate's_atoms": 0.32, "at_its_closest_bonds_before_and_after": {"adsorbate Ru (which had bonds to 10 C)": [0.66, 0.5], "surface Ti (which had 3 N and 3 O among its neighbours)": [2.09, 2.11]}}, "dipole_of_the_free_adsorbate_debye": 0.44, "work_function_clean_and_covered_eV": [5.63, 2.98], "d_band_centre_of_the_clean_site_from_the_fermi_level_eV": {"Ti": 0.69}, "other_relaxed_structures": [{"binding": "5 of its C are each bonded to 1 Ti of the surface. Within the slab 3 Ti–N bonds opened.", "closest_bonds": ["adsorbate C (which had bonds to 2 C, 1 H and 1 Ru) to surface Ti (which had 3 N and 3 O among its neighbours), 2.46 Å", "adsorbate C (which had bonds to 2 C, 1 H and 1 Ru) to surface Ti (which had 3 N and 3 O among its neighbours), 2.46 Å"], "energy_from_the_same_zero_eV": -0.99}, {"binding": "No atom of it is within bonding distance of the surface, and it has no ordinary hydrogen bond.", "energy_from_the_same_zero_eV": -0.86}], "structure": {"about": "In Å, from the slab's nearest atom, with z along the outward normal.", "cell_ang": [[13.02, 0.0, 0.0], [-6.51, 11.276, 0.0], [0.0, 0.0, 33.0]], "adsorbate": ["Ru 3.52 0.29 3.53", "C 4.86 1.85 2.71", "C 4.33 2.30 3.96", "C 3.54 3.55 4.20", "C 2.80 4.06 2.97", "C 4.76 1.37 4.95", "C 5.56 0.36 4.33", "C 5.63 0.65 2.94", "H 4.81 2.42 1.79", "H 2.86 3.38 5.03", "H 4.25 4.32 4.54", "H 3.48 4.32 2.17", "H 2.22 4.95 3.21", "H 2.11 3.30 2.58", "H 4.51 1.42 6.00", "H 6.02 -0.49 4.82", "H 6.20 0.11 2.20", "C 2.63 -1.54 4.35", "C 2.00 -0.41 4.96", "C 1.94 -0.09 6.42", "C 2.95 -0.84 7.27", "C 1.36 0.33 3.92", "C 1.58 -0.35 2.69", "C 2.37 -1.52 2.96", "H 3.21 -2.29 4.86", "H 2.06 0.99 6.55", "H 0.93 -0.32 6.77", "H 3.97 -0.67 6.93", "H 2.77 -1.92 7.24", "H 2.89 -0.53 8.32", "H 0.79 1.24 4.04", "H 1.08 -0.10 1.75", "H 2.66 -2.27 2.24"], "nearest_atoms_of_the_slab": ["O 0.00 0.00 0.00", "O 4.79 3.55 0.00", "O 2.75 -1.16 0.09", "O 5.10 0.58 0.09", "Ti 3.42 0.39 0.76", "O 2.05 4.75 -0.02", "O 2.40 1.76 0.15", "O 7.86 -0.59 -0.02", "O 3.08 -4.15 -0.02", "Ti 5.78 2.16 -1.05", "Ti 1.04 -1.35 -1.05", "O 4.45 6.52 -0.02", "O 7.52 2.37 -0.02", "Ti 0.71 1.55 -1.03", "O 0.34 -2.96 -0.02", "Ti 6.12 -0.79 -1.04", "Ti 3.09 3.32 -1.03", "O 5.47 -2.36 0.00", "Ti 3.77 -2.53 -1.04", "O -0.35 2.97 -0.02", "Ti 5.46 5.11 -0.93", "Ti 2.73 6.33 -0.96", "Ti -1.68 -0.19 -0.93", "N 4.12 2.03 -2.24", "N 4.48 -1.04 -2.25", "N 1.65 0.20 -2.24"]}}, "as_the_other_functionals_relaxed_it": {"rev-vdW-DF2": {"lattice_longer_by_percent": 0.1, "bond_from_its_Ru_to_Ti_ang": 2.79}, "vdW-DF2": {"lattice_longer_by_percent": 2.5, "bond_from_its_Ru_to_Ti_ang": 2.86}}, "orbital_levels_from_the_vacuum_eV": {"about": "An empty level within 1.2 eV of the vacuum is left out.", "r²SCAN+rVV10": {"free_adsorbate": {"highest_filled": -4.7}}}, "runs_below": "They are those on the slab with its adsorbate, and any that ran out of memory. The references' had like inputs, and are left out with their warnings. The first steps were stopped after six on purpose, which the DFT code can call a failure.", "run_times": ["run in the DFT code that needed more memory, 11 runs: 72 to 855 s each on 8 vCPUs (AMD EPYC, Intel Xeon).", "relaxations with a learned potential, and not DFT (204 atoms): 48 s on one shared H100.", "search for poses with the learned potential PET-MAD-S 1.6.0 and D3, 2 runs (204 atoms): 2,278 to 2,603 s each on 16 vCPUs (AMD EPYC, Intel Xeon).", "r²SCAN+rVV10 first steps from several poses in the DFT code, 4 runs (204 atoms): 2,031 to 5,293 s each on 16 vCPUs (AMD EPYC, Intel Xeon).", "r²SCAN+rVV10 relaxation, 3 runs (204 atoms): 166 to 643 s each on 16 vCPUs (AMD EPYC).", "r²SCAN+rVV10 single point (204 atoms): 2,316 s on 60 vCPUs (AMD EPYC).", "r²SCAN+rVV10 single point, 2 runs (204 atoms): 762 to 1,065 s each on 32 vCPUs (Intel Xeon).", "rev-vdW-DF2 relaxation (204 atoms): 886 s on 16 vCPUs (AMD EPYC).", "rev-vdW-DF2 single point (204 atoms): 407 s on 32 vCPUs (Intel Xeon).", "vdW-DF2 relaxation (204 atoms): 911 s on 16 vCPUs (Intel Xeon).", "vdW-DF2 single point (204 atoms): 435 s on 32 vCPUs (Intel Xeon).", "run in the DFT code that needed more memory: 967 s on 16 vCPUs (AMD EPYC)."]}